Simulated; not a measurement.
{"formula": "EuIBr", "space_group": "Pnma", "property": "infrared spectrum", "method": {"name": "r²SCAN+rVV10, from the harmonic vibrations at Γ and the Born charges, with those charges from Berry phases, and with the electronic permittivity in HSE06", "program": "dft", "known_error": "In our tests of r²SCAN on 200 measured infrared and Raman lines of 41 crystals, half of the frequencies were within 1.6% and nine in ten within 7%, soft ones worst, but no intensity was compared with a measurement; none of those tests was on a magnet."}, "notes": ["In our tests HSE06's electronic permittivity was 5% below the measured one in MnO, but 20 and 51% above it in two compounds of Eu.", "By symmetry, the optical modes are 6Ag + 3B1g + 6B2g + 3B3g, seen in Raman spectra alone; 5B1u + 2B2u + 5B3u, seen in infrared spectra alone; and 3Au, seen in neither.", "Only a few kinds of bond are examined in naming a mode's motion, so it may also stretch others.", "The lines are at their harmonic, transverse frequencies. Stability away from Γ wasn't calculated. Intensities are areas, averaged over directions and for a mole of the formula as it's written. A relative one has the largest as 100, and is null where symmetry forbids the line. Brackets give the direction of the field that is absorbed. Only the main shares of the kinetic energy are given.", "The values leave out spin–orbit coupling.", "The remaining notes are on the crystal's structure and ground state.", "r²SCAN can make the volume of a compound of divalent Eu 5% too small.", "r²SCAN puts europium's filled 4f states too high, so the real gap may be much wider than r²SCAN's.", "With spin–orbit coupling a gap in r²SCAN+rVV10 is usually too narrow, so it needn't be nearer the real one than the gap without.", "r²SCAN+rVV10 can choose the wrong magnetic order, or give one to a crystal that really has none."], "caution": "Some of these results are doubtful; see the notes after them.", "values": {"infrared_active_lines": 12, "strongest_line_cm-1": 76, "its_intensity_km_per_mol": 51.4, "total_intensity_km_per_mol": 249, "highest_polar_longitudinal_frequency_cm-1": 153, "lines": [{"frequency_cm-1": 45, "symmetry": "Ag", "relative_intensity": null, "raman_active": true, "kinetic_energy": "Eu 85%"}, {"frequency_cm-1": 51, "symmetry": "Au", "relative_intensity": null, "raman_active": false, "kinetic_energy": "Eu 73%, Br 20%"}, {"frequency_cm-1": 54, "symmetry": "B1g", "relative_intensity": null, "raman_active": true, "kinetic_energy": "Eu 86%"}, {"frequency_cm-1": 55, "symmetry": "B1u (∥ c)", "relative_intensity": 3, "raman_active": false, "kinetic_energy": "Eu 40%, I 35%, Br 26%"}, {"frequency_cm-1": 57, "symmetry": "B3g", "relative_intensity": null, "raman_active": true, "kinetic_energy": "Eu 89%"}, {"frequency_cm-1": 60, "symmetry": "Ag", "relative_intensity": null, "raman_active": true, "kinetic_energy": "Eu 56%, I 33%"}, {"frequency_cm-1": 61, "symmetry": "B3u (∥ a)", "relative_intensity": 0, "raman_active": false, "kinetic_energy": "I 90%"}, {"frequency_cm-1": 68, "symmetry": "Au", "relative_intensity": null, "raman_active": false, "kinetic_energy": "I 93%"}, {"frequency_cm-1": 71, "symmetry": "B2g", "relative_intensity": null, "raman_active": true, "kinetic_energy": "I 84%, Br 16%"}, {"frequency_cm-1": 74, "symmetry": "B1g", "relative_intensity": null, "raman_active": true, "kinetic_energy": "I 83%"}, {"frequency_cm-1": 74, "symmetry": "B1u (∥ c)", "relative_intensity": 49, "raman_active": false, "kinetic_energy": "Eu 50%, I 48%"}, {"frequency_cm-1": 75, "symmetry": "Ag", "relative_intensity": null, "raman_active": true, "kinetic_energy": "I 61%, Eu 28%"}, {"frequency_cm-1": 76, "symmetry": "B3u (∥ a)", "relative_intensity": 100, "raman_active": false, "kinetic_energy": "Eu 67%, I 28%"}, {"frequency_cm-1": 79, "symmetry": "B2g", "relative_intensity": null, "raman_active": true, "kinetic_energy": "Eu 74%, I 25%"}, {"frequency_cm-1": 79, "symmetry": "B2u (∥ b)", "relative_intensity": 96, "raman_active": false, "kinetic_energy": "I 58%, Eu 41%"}, {"frequency_cm-1": 80, "symmetry": "B3g", "relative_intensity": null, "raman_active": true, "kinetic_energy": "I 99%"}, {"frequency_cm-1": 81, "symmetry": "B1u (∥ c)", "relative_intensity": 37, "raman_active": false, "kinetic_energy": "Eu 50%, I 42%"}, {"frequency_cm-1": 83, "symmetry": "Ag", "relative_intensity": null, "raman_active": true, "kinetic_energy": "I 81%"}, {"frequency_cm-1": 86, "symmetry": "B3u (∥ a)", "relative_intensity": 23, "raman_active": false, "kinetic_energy": "Eu 74%, I 22%"}, {"frequency_cm-1": 91, "symmetry": "B2g", "relative_intensity": null, "raman_active": true, "kinetic_energy": "I 60%, Eu 40%"}, {"frequency_cm-1": 99, "symmetry": "B2g", "relative_intensity": null, "raman_active": true, "kinetic_energy": "Eu 82%, I 15%", "motion": "stretches Eu–Br"}, {"frequency_cm-1": 107, "symmetry": "B3u (∥ a)", "relative_intensity": 20, "raman_active": false, "kinetic_energy": "Br 81%", "motion": "stretches Eu–Br"}, {"frequency_cm-1": 111, "symmetry": "Au", "relative_intensity": null, "raman_active": false, "kinetic_energy": "Br 79%, Eu 21%", "motion": "stretches Eu–Br"}, {"frequency_cm-1": 111, "symmetry": "B1u (∥ c)", "relative_intensity": 11, "raman_active": false, "kinetic_energy": "Br 65%, I 32%", "motion": "stretches Eu–Br"}, {"frequency_cm-1": 115, "symmetry": "B2u (∥ b)", "relative_intensity": 64, "raman_active": false, "kinetic_energy": "Br 77%, Eu 16%", "motion": "stretches Eu–Br"}, {"frequency_cm-1": 116, "symmetry": "B2g", "relative_intensity": null, "raman_active": true, "kinetic_energy": "Br 92%", "motion": "stretches Eu–Br"}, {"frequency_cm-1": 121, "symmetry": "Ag", "relative_intensity": null, "raman_active": true, "kinetic_energy": "Br 74%", "motion": "stretches Eu–Br"}, {"frequency_cm-1": 129, "symmetry": "B1u (∥ c)", "relative_intensity": 67, "raman_active": false, "kinetic_energy": "Br 77%", "motion": "stretches Eu–Br"}, {"frequency_cm-1": 130, "symmetry": "B3g", "relative_intensity": null, "raman_active": true, "kinetic_energy": "Br 89%", "motion": "stretches Eu–Br"}, {"frequency_cm-1": 130, "symmetry": "Ag", "relative_intensity": null, "raman_active": true, "kinetic_energy": "Br 88%", "motion": "stretches Eu–Br"}, {"frequency_cm-1": 131, "symmetry": "B2g", "relative_intensity": null, "raman_active": true, "kinetic_energy": "Br 87%", "motion": "stretches Eu–Br"}, {"frequency_cm-1": 131, "symmetry": "B1g", "relative_intensity": null, "raman_active": true, "kinetic_energy": "Br 81%", "motion": "stretches Eu–Br"}, {"frequency_cm-1": 133, "symmetry": "B3u (∥ a)", "relative_intensity": 13, "raman_active": false, "kinetic_energy": "Br 78%", "motion": "stretches Eu–Br"}]}, "structure": {"cell": {"a": 8.339, "b": 4.743, "c": 9.686}, "sites": [["Eu", "4c", 0.2265, 0.25, 0.1291], ["I", "4c", 0.4734, 0.25, 0.8327], ["Br", "4c", 0.3554, 0.25, 0.4356]], "relaxed_in": "r²SCAN+rVV10", "starting_structure": "a measured one from the Crystallography Open Database"}, "ground_state": {"method": "r²SCAN+rVV10", "program": "dft", "energy_above_hull_meV_per_atom": 0, "magnetic_order": "ferromagnetic"}, "notes_on_the_results": {"notes": ["The second strongest line, at 79 cm⁻¹, is 96% as strong as the strongest, so a small error could make them change places.", "The Born charges, as means over directions and each element's atoms, are 2.68 for Eu, −1.28 for I and −1.40 for Br."]}, "run_times": {"this_property": ["r²SCAN+rVV10 finite-difference Γ-point phonons with their ground state (12 atoms, 60 k-points, spin-polarised): 2.8 min on 16 vCPUs (AMD EPYC).", "r²SCAN+rVV10 single point with Berry-phase polarisation, 13 runs (12 atoms, 160 k-points, spin-polarised): 21 to 55 s each on 16 vCPUs (AMD EPYC), summing to 9.1 min.", "HSE06 single point (12 atoms, 24 k-points, spin-polarised): 80 s on 16 vCPUs (AMD EPYC).", "HSE06 DFPT permittivity and Born charges with their ground state (12 atoms, 24 k-points, further k-points of its own for the field's response, spin-polarised): 8.3 min on 32 vCPUs (AMD EPYC).", "Together these used 7.9 vCPU-hours."]}}